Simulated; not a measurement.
{"formula": "SrTiO3", "space_group": "Pm-3m", "property": "point defect", "of": {"defect": "N on O's site"}, "method": {"name": "HSE06 supercell at one k-point, with the atoms relaxed from where r²SCAN left them after a search in PBEsol, and corrected for its size, with r²SCAN's changes of energy in a larger supercell of 130 atoms", "program": "VASP 6.6.1, with our DFT code for the band gap and the permittivities, and pydefect 0.10.1 for the correction", "known_error": "Only two deep acceptors' levels were checked, which were 0.06 and 0.13 eV deeper than measured; those tests had no larger supercell and no relaxation in the hybrid."}, "notes": ["Charges from +3 to −1 were calculated, in a supercell of 60 atoms whose images lie 9.6 Å apart. There, at one mean-value k-point, away from Γ, VASP relaxed 15 defect structures with PBEsol, and then, with r²SCAN, the best at each charge that the defect held. A relaxation stops, often at its first step in the second functional, once it is predicted to gain under 4 meV more in the first or 8 meV in the second, and that gain is counted. One that runs out of steps may have up to 50 meV left. The size correction (after Kumagai and Oba) uses a static permittivity taken as over 200. In our DFT code's perturbation theory with r²SCAN a polar vibration is imaginary, at 87i cm⁻¹, so the crystal has no static permittivity of its own, and that vibration is taken as real and very soft.", "In such a compound of Ti, HSE06's gap may be too wide as well as too narrow, and the levels' depths err with it.", "The remaining notes are on the crystal's structure and ground state.", "The gap in r²SCAN is typically 20 to 30% too narrow, by our tests."], "caution": "Some of these results are doubtful; see the notes after them.", "values": {"host_band_gap_eV": 3.34, "stable_charges": null, "transition_levels": [{"charges": "+3/+2", "above_valence_band_eV": 1.08, "below_conduction_band_eV": 2.26}, {"charges": "+2/-1", "above_valence_band_eV": null, "below_conduction_band_eV": null}]}, "structure": {"cell": {"a": 3.907}, "sites": [["Sr", "1a", 0, 0, 0], ["Ti", "1b", 0.5, 0.5, 0.5], ["O", "3c", 0, 0.5, 0.5]], "relaxed_in": "r²SCAN", "starting_structure": "a measured one from the Crystallography Open Database"}, "ground_state": {"method": "r²SCAN", "program": "our DFT code", "energy_above_hull_meV_per_atom": 0, "magnetic_order": "none"}, "notes_on_the_results": {"notes": ["The perfect crystal gains by a distortion that a defect or a carrier set off in another calculation, so it is probably unstable at 0 K, and these numbers are for the undistorted form.", "VASP then relaxed the perfect cell and five of the defect's structures in HSE06, on the same lattice. The perfect cell's atoms hardly moved. The valence-band top is the perfect cell's highest level, moved by r²SCAN's step from its k-point to the true top, and the gap of 3.3 eV is HSE06's by our DFT code.", "The study in r²SCAN has these doubts. The closed shell at a charge of +1 came out unstable beside a stable open one, from whose structure it wasn't started. So a lower form or spin of it may have been missed, and its energy and levels aren't settled. That charge may be the lowest in mid-gap, so the energy there isn't settled. The hybrid started only from its structures, so a level beside a charge of +1 isn't settled here either.", "With r²SCAN, VASP also relaxed the states that are stable or nearly so in a larger supercell, of 130 atoms whose images lie 12.4 Å apart, and corrected them likewise. That changed their energies by −0.32 eV at +3, −0.28 eV at +2, −0.19 eV at +1, −0.01 eV at 0 and +0.04 eV at −1. HSE06 wasn't run in that cell, and its energies at those charges are given the same changes. A still larger cell might move a level by up to as much again, either way.", "As the Fermi level rises through the gap, the defect's charge seems to go from +3 to +2, then −1. (+3/+2) lies 1.08 eV above the valence-band top and 2.26 eV below the conduction-band bottom. (+2/−1) isn't settled, and came out 1.62 eV above the valence-band top and 1.72 eV below the conduction-band bottom. It takes more than one electron at once (negative U), and there the charge +1 lies 0.38 eV higher and 0 lies 0.30 eV higher.", "Counting from the valence-band top, the study from r²SCAN's energies, in the same gap, has (+3/+2) at 1.09 eV; (+2/−1) at 1.53 eV. Not all of that study's levels are settled.", "At a charge of −1, it has 2 Ti at 1.86 Å, where O had 2 Ti at 1.95 Å. At a charge of +2, with one unpaired electron and 59% of the atoms' spin on one N, it has 1 O at 1.36 Å and 1 Ti at 2.07 Å, where O had 2 Ti at 1.95 Å, and one O atom has moved 1.4 Å towards the defect's site. At a charge of +3, with two unpaired electrons and 83% of the atoms' spin on one N and one O, it has 1 O at 1.26 Å, where O had 2 Ti at 1.95 Å, and lies 0.3 Å off the site, and one O atom has moved 1.3 Å towards the defect's site.", "The defect's own relaxation in HSE06 gained 0.05 eV at +3, 0.04 eV at +2, 0.03 eV at +1, 0.00 eV at 0 and 0.01 eV at −1.", "The following capture's numbers are only for information, and aren't settled, since one of its two states isn't counted as stable. At a charge of 0 the defect can capture an electron from the conduction-band bottom, which frees 2.02 eV. The atoms then move, by 1.9 amu^½ Å in mass-weighted distance, and give 1.20 eV to phonons, so the emission peaks at 0.82 eV. Of that relaxation, 0.42 eV is the correction for the cell's size, mostly for the ions' polarisation beyond it. The motion and its forces are only those within the cell. By the forces that set off that motion, the phonons' mean energy is 64 meV, and so the Huang–Rhys factor is 19. That makes the band 0.65 eV wide at half its height in the cold, and 0.71 eV at 300 K. The two states' parabolas cross 0.14 eV up, which is the classical barrier to capture without light. Any error in HSE06's gap passes into these energies. This capture is at the level (0/−1), 1.31 eV above the valence-band top and 2.02 eV below the conduction-band bottom. That isn't among the levels above, since the state at a charge of 0 misses being stable by 0.30 eV where it comes nearest. In that state, with one unpaired electron and 61% of the atoms' spin on one N, it has 2 Ti at 1.97 Å, where O had 2 Ti at 1.95 Å.", "No charge more positive than +3 was calculated, though it may reach one, so a level may be missing. Each charge's spin was chosen in PBEsol, at a k-point that splits degenerate levels, so a higher one may be the true one. Only the nearest neighbours are listed, so longer bonds may be left out."]}, "run_times": {"this_property": ["Our DFT code, r²SCAN single point (5 atoms, 128 k-points): 6 s on 4 vCPUs (Intel Xeon Platinum 8259CL).", "Our DFT code, HSE06 single point (5 atoms, 128 k-points): 5 s on 16 vCPUs (AMD EPYC).", "Our DFT code, r²SCAN single point with band energies (5 atoms, 500 k-points, bands at 4 k-points): 4 s on 4 vCPUs (AMD EPYC).", "Our DFT code, r²SCAN DFPT Γ-point phonons, permittivity and Born charges with their ground state (5 atoms, 256 k-points, 256-point k-mesh for the density and further k-points of its own for the field's response): 16 s on 4 vCPUs (Intel Xeon 6975P-C).", "pydefect, finite-size charge corrections, 26 runs: 2 to 3 s each on 4 vCPUs, summing to 57 s.", "Its runs, timed or not, include those on the perfect crystal, and the semilocal search for the defect's structures."]}}